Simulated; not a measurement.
{"formula": "ZrTiZn2", "space_group": "P4/mmm", "property": "optical response and colour of a metal", "method": {"name": "r²SCAN", "program": "dft", "known_error": "In our tests on 21 metals, its reflectance near 633 nm missed the measured one by 4 percentage points in the median, but by 19 to 28 in copper, TiN and AuAl₂, and in an earlier test by 38 in VN."}, "notes": ["The spectrum is that of independent particles, without local fields or spin–orbit coupling. The free electrons' damping isn't calculated, but taken as 0.1 eV. The transitions between bands are smeared by 0.1 eV, and their lifetimes, which would smooth peaks and dips, are left out.", "A reflectance is a flat surface's at normal incidence, and the colour is that of its mirror reflection in daylight. They and ε are means over polarisations. The film is free-standing and has that mean ε, and the sunlight is AM1.5G. The sphere is far smaller than the wavelength, and a value for a range is a mean over photon energy.", "The lowest plasmon is taken as the first energy at which ε₁ rises through zero with an ε₂ under 2, or under 5 if that zero is sharp. The strongest peak of energy loss can lie far higher. Over 8 eV ε₁ often grazes zero, so the plasmon can be many eV wide, and another zero could have counted. Its energy hasn't been tested against measurement."], "caution": "The crystal's structure or ground state is in some doubt; see the notes after the results.", "structure": {"cell": {"a": 3.214, "c": 6.481}, "sites": [["Zr", "1a", 0, 0, 0], ["Ti", "1b", 0, 0, 0.5], ["Zn", "2h", 0.5, 0.5, 0.2748]], "relaxed_in": "r²SCAN", "starting_structure": "a calculated one from the Alexandria database"}, "values": {"unscreened_plasma_energy_of_free_electrons_eV": 1.87, "least_unscreened_plasma_energy_over_polarisations_eV": 1.71, "polarisation_of_plasmon_and_onset": "across c", "lowest_plasmon_eV": 15.21, "interband_onset_eV": null, "reflectance_percent": {"450 nm": 53, "550 nm": 54, "633 nm": 57, "650 nm": 57}, "permittivity_at_633_nm": {"ε1": -1.2, "ε2": 23}, "interband_ε2": {"0.5 eV": 49, "0.75 eV": 44, "1 eV": 34, "1.25 eV": 29, "1.5 eV": 32, "2 eV": 22, "3 eV": 14, "5 eV": 6.0}, "plasmonic_quality_−ε1/ε2_at_633_nm": 0.05, "colour_CIELAB": {"L*": 78, "a*": 3, "b*": 2, "C*": 3}, "sunlight_absorbed_by_an_opaque_piece_percent": 44, "daylight_through_a_10_nm_film_percent": 23, "width_of_hyperbolic_range_eV": 0.0, "absorption_of_a_small_sphere_in_water_um2_per_um3": {"400 to 700 nm": 15, "700 to 1350 nm": 4.2}, "mean_interband_ε2_from_800_to_2500_nm": 36}, "ground_state": {"method": "r²SCAN", "program": "dft", "energy_above_hull_meV_per_atom": 19, "magnetic_order": "none"}, "notes_on_the_results": {"notes": ["The free electrons' plasma energy is 1.87 eV (1.9 across c and 1.7 along c). The plasmon is given for light polarised across c, where the crystal conducts best. That polarisation's ε₁ first rises through zero at 0.19 eV, but with an ε₂ of 120 that is too damped to count as a plasmon. The lowest zero that is sharp, or has little loss, is the plasmon at 15.21 eV.", "Up to 8 eV, the mean ε₂ of the transitions between bands has a local peak of 15 at 7.3 eV. For light polarised across c, the ε₂ of the transitions between bands is already over 1 at 0.3 eV, the lowest energy that is looked at, so no onset is given. A clear window, in which it stays under 1 just above the plasmon, is looked for only where the plasmon lies under 5 eV.", "At 633 nm, by axis, ε is −1.8 + 23i across c and 0.14 + 24i along c.", "Between 0.5 and 5 eV, a small sphere of it in water absorbs with its most prominent peak at 4.52 eV, where its cross-section for each volume is 66 μm² per μm³ and ε is −0.65 + 4.9i for the polarisation that absorbs most. The sphere's plasmon needs ε₁ near −3.5 and a small ε₂.", "From 3.93 eV to 4.16 eV, ε₁ is negative for one polarisation and positive for another, and that is the widest of several such stretches. But to count as hyperbolic it has to be larger in size than ε₂ in both, and no such range is 0.05 eV wide. Within that stretch it comes nearest at 4.04 eV, where ε is 0.59 + 8.8i across c and −2.3 + 7.0i along c.", "The remaining notes are on the crystal's structure and ground state.", "Learned potentials relaxed some other structures of this formula and put them higher, and DFT didn't calculate them, so one may still be lower."]}, "run_times": {"this_property": ["r²SCAN single point with independent-particle optics (4 atoms, 968 k-points, 31 empty bands): 4.5 min on 4 vCPUs (AMD EPYC)."]}}